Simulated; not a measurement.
{"formula": "CsNbB2O6", "space_group": "Pmn2_1", "property": "the band gap as a Kohn–Sham gap plus an explicit derivative discontinuity", "method": {"name": "the GLLB-SC potential, starting from the crystal as relaxed in r²SCAN", "program": "GPAW 26.7.0", "run_in": "GLLB-SC", "in_general": "Kuisma and colleagues' potential (2010) models exact exchange, and jumps when an electron is added. It runs self-consistently on the ground state's structure, in any antiferromagnetic order, without spin–orbit coupling. Against measured gaps (Tran and Blaha's list, 2017), at measured cells, ours err by 0.35 eV without bias for 29 common s–p semiconductors. They average 0.8 eV too high for 19 wide-gap insulators, and 0.9 too low for four copper(I) compounds. GPAW gives the levels and the discontinuity, and our own scripts find the band edges. Any check in JDFTx uses pseudopotentials from an atomic solver of our own, since it can't read GPAW's files."}, "structure": {"cell": {"a": 7.579, "b": 3.996, "c": 9.766}, "sites": [["Cs", "2a", 0, 0.0305, 0], ["Nb", "2a", 0, 0.3859, 0.3897], ["B", "4b", 0.1632, 0.5111, 0.678], ["O", "2a", 0, 0.5346, 0.7439], ["O", "2a", 0, 0.937, 0.3889], ["O", "4b", 0.1765, 0.4408, 0.5429], ["O", "4b", 0.191, 0.4346, 0.2551]], "relaxed_in": "r²SCAN", "starting_structure": "a measured one from the Crystallography Open Database"}, "values": {"band_gap_in_GLLB-SC_in_eV": 5.94, "excess_of_the_least_direct_gap_over_the_band_gap_in_GLLB-SC_in_eV": 0.18}, "notes_on_the_results": {"notes": ["Band gap in GLLB-SC, by GPAW, on the structure that r²SCAN gave: 5.94 eV, indirect, from the zone-boundary point k = (0, 0.5, 0) to Γ. The least direct gap is 6.12 eV, at Γ. Here k is in the reciprocal axes of the conventional cell.", "The Kohn–Sham levels lie 4.57 eV apart, and the derivative discontinuity raises the empty ones by 1.37 eV.", "Band gap in r²SCAN itself, by our DFT code in the ground state: 3.81 eV, indirect, from the zone-boundary point k = (0, 0.5, 0) to Γ."]}, "run_times": {"this_calculation": ["GPAW, GLLB-SC ground state and band-edge search (20 atoms, 36 k-points): 14 min on 16 vCPUs (AMD EPYC)."]}}